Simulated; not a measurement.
{"title": "A matched pair for the selective deposition of Ru: Ru(tmm)(CO)₃, with C₆H₆ as the inhibitor, on Ru(0001) and on SiO₂", "precursor": "Ru(tmm)(CO)₃ [tricarbonyl(trimethylenemethane)ruthenium]", "inhibitor": "C₆H₆ [benzene]", "series": ["Selective deposition: Ru(tmm)(CO)₃ [tricarbonyl(trimethylenemethane)ruthenium], after each inhibitor, on two surfaces. The first is bare Ru(0001), and the second is amorphous SiO₂ with 4.1 OH per nm²"], "method": "Plane-wave PAW DFT, on periodic slabs. Learned potentials quenched any glass and proposed the poses and paths, and r²SCAN+rVV10 refined the lowest, so it gives the structures, bond lengths and charges. The other functionals' energies are single points on those structures, with hybrids only where the slab has a gap. A lower pose or path may exist, and only a few sorts of first reaction were searched. On a layer those were up to three sorts at what is left of the surface, and one attack on the inhibitor.", "known_errors": "Such calculations failed our test of whether they predict a measured selectivity. A kinetic rule, which we fixed beforehand, turned their energies into a call of growth on one surface, on the other, or with no selectivity. It was right for 22 of 50 published cases (44%), where always saying “no selectivity” is right for 25. Of the 25 selective cases it got 6 and had 3 backwards, and it called 9 of the other 25 selective. Where all the functionals agreed it was right for 19 of 38. On 24 further cases it got 11, as does that same guess. This tests the slabs, the energies and that rule together, and says nothing of any one energy's accuracy. The simpler comparisons of rates that are given here weren't tested themselves, and neither they nor the methods' agreement should be read as a forecast of whether or where a film grows. Each surface is one small, ideal patch, which is taken to stay as it is. A rate is that of the most reactive site that was found, however scarce, so a face with few such sites can seem as reactive as one with many. Steps, grain boundaries, dirt, later reactions, the precursor's decomposition in the gas and the growth of nuclei are left out, so a ratio of first steps' rates isn't a film's selectivity. This method's transition states missed our check against measurements: r²SCAN+rVV10 put 18 of 19, mostly of small molecules on silicon and metals, lower against the gas than experiments do, and was off by 0.38 eV on average (76% of their mean size, or 3.7 decades in a rate at 250 °C), and rev-vdW-DF2 by 0.30 eV (59%). A second check judged r²SCAN+rVV10's mean errors by pass marks that we fixed beforehand. Its measurements are mostly of small molecules, and its desorptions mostly of weakly bound ones, near 200 K. The 55 free-energy barriers to desorption from metals were 22% off, mostly too high, which passes, but is no better than guessing one value for all (rev-vdW-DF2 was 30% off, mostly too low, and misses). Without Au and Ag r²SCAN+rVV10's error is 32%, which would miss. The 31 on bare oxides and graphite were 18% off, which passes (rev-vdW-DF2 was 29% off, and misses). The 20 prefactors of desorption were 1.5 decades off, mostly too high, which only just passes, but is no better than guessing one value for all. The 16 free-energy barriers to a first reaction on metals were 26% off, mostly too low, which misses (rev-vdW-DF2 was 26% off, mostly too low, and misses). The 14 free-energy barriers to a layer's decomposition on metals were 51% off, mostly too high, which misses, and is no better than guessing one value for all (rev-vdW-DF2 was 50% off, and misses). The worst was four times too high, in a perfect layer that left its fragments no free site, and 3 more layers gave no value. The 10 chances that a precursor reacts at a collision were 4.2 decades off, too high in 8, which misses, and is no better than guessing one value for all (rev-vdW-DF2 was 4.0 decades off, too high in 8, and misses). About half of those references are our estimates from the dose that saturates a face, whereas the calculation is for its best site. The 12 chances that H₂ or CH₄ reacts at a collision with a metal were 1.6 decades off, too high in 12, which passes (rev-vdW-DF2 was 1.0 decades off, too high in 10, and passes). The 43 full layers' densities were 27% off, which misses. On metals the outcome was right for 42 of 43 molecules that react on heating, and 18 of 27 that leave whole, which misses. Another 5 of its slowest cases hadn't ended. No rate was checked for a precursor of Mo, Ru or Hf, on a native oxide, or for any precursor on a layer. The SiO₂ slab isn't in its lowest form. The values here count from the slab as it was prepared, unless they say otherwise.", "definitions": "Energies are electronic ones, in eV, with no zero-point term. A binding energy, a top and a reaction energy count from the surface and the molecule apart, and are negative where they lie lower. A reaction's top is its highest saddle, or what stands in for one, and its products may lie higher still. Its barrier is that top above the whole molecule's bound state, as it's given. No barrier was searched between that state and the gas or a path's start, so the desorption barrier is taken as the binding's size. A reaction's values are those of the site where its path was followed, and its product may lie lower at another. A table of the fastest reaction's rates takes each method's own fastest at each temperature. But on a layer each reaction's way in from the gas was followed too, and gives the top where it's the harder step. A star marks what is bound to the surface, and ·H a molecule or ligand that has taken up a hydrogen.", "rates": {"about": "Rates are by transition-state theory, from each named method's energies on r²SCAN+rVV10's structures, with a value for each temperature. The spread is the range of the methods' logarithms. rev-vdW-DF2 and optB88-vdW are close kin, so their agreement shows little. Gases are ideal, with their translation, rigid rotation, symmetry number and spin. Calculated vibrations are r²SCAN+rVV10's harmonic ones, of the whole molecule and of the surface's light atoms that it engages. A small imaginary one counts as real, and any under 50 cm⁻¹ is raised to that. Estimated vibrations come from a rule of ours, which turns a gas's rigid motions into soft vibrations and is fitted to calculated ones, so their prefactors are only typical ones. On 919 calculated states, most of them outside that fit, it misses the free energy's thermal part by 12% on average (about 13-fold in a rate at 280 °C), and by far more with bulky ligands, so it's shifted to match a like calculated state where there is one. For a bulky precursor that is bonded or reacting on an insulator's layer, that shift instead comes from fits of ours to how tightly its structure is held, made on about 4,000 calculated states. With each face left out in turn, they miss those states' thermal part by 5% on average (about threefold in a rate at 250 °C). They're less sure in the most crowded states, and at a top that is no saddle. On a conductor's layer the same fits are used, and are less sure, since they were made on insulators. They're corrected there by half of their mean miss on the clean face, for that precursor or else for others. Every site is taken to cover 0.2 nm², to match the calculated one, to ignore its neighbours and to trap each molecule that strikes it while it's empty. Desorption follows from that by detailed balance. “At once” marks a constant over kT/h, about 10¹³ s⁻¹, where this theory fails and no spread is given. A reaction's rate is how fast an unreacted site is converted for good, if that were its only reaction. A product can fall back until its by-product leaves, or until a further step uses it up, which is assumed to take a second. Only the time that a site spends unreacted is counted, so a rate can exceed that step's. An H atom that splits off an arriving molecule on a metal is assumed not to return. The rate includes the wait for a molecule, so it can't exceed the collisions, and methods that all reach that limit may still differ on the barrier. Tunnelling, other conformers and a weakly bound molecule's free gliding are left out, so the spread isn't the whole error. These are single steps on an ideal face, and not rates of growth.", "celsius": [150, 250, 350], "pressures_Pa": {"precursor": 10, "inhibitor": 100}}, "surfaces": {"Ru(0001)": {"is": "bare Ru(0001)", "work_function_eV": {"r²SCAN+rVV10": 5.15}}, "SiO₂": {"is": "amorphous SiO₂ with 4.1 OH per nm²", "note": "This is one patch of 1.5 nm² of one glass, whose sites differ from each other and from other patches'. It has strained small rings, and hollows about 5 Å deep.", "its_form_here": "These are the values of another form of the surface, 0.02 eV below the prepared one in r²SCAN+rVV10, to which it relaxed once a molecule was taken off.", "slab's_band_edges_from_the_vacuum_eV": {"r²SCAN+rVV10": {"highest_filled": -7.92, "lowest_empty": -1.73}, "HSE06-D3(BJ)": {"highest_filled": -8.86, "lowest_empty": -1.55}}}}, "precursor_on_the_clean_surfaces": {"Ru(0001)": {"cell": "1.01 nm², 64 atoms before the gas, 3×3 k-points and 540 eV", "doubts": ["Some of these results are doubtful; see the notes after them."], "whole_molecule": {"held_by": "10 bonds between its C and the face's Ru, 3 bonds between its Ru and the face's Ru and 1 bond between its O and the face's Ru", "shortest_distances_Å": {"its C to the face's Ru": 2.0, "its Ru to the face's Ru": 2.66, "its O to the face's Ru": 2.19}, "its_most_stretched_bond": "Ru–C, by 61%", "bader_charge_of_the_bound_molecule_e": -1.39, "binding_energy_eV": {"r²SCAN+rVV10": -4.17, "rev-vdW-DF2": -3.54, "optB88-vdW": -3.2, "spread": "0.97 eV (23%)"}, "vibrations": "calculated", "desorption": {"log10_prefactor_per_second_at_250_C": 18.9, "log10_rate_constant_per_second": {"r²SCAN+rVV10": [-32.3, -22.5, -15.8], "rev-vdW-DF2": [-24.7, -16.3, -10.7], "optB88-vdW": [-20.7, -13.1, -8.0], "spread": [11.6, 9.4, 7.8]}}}, "fastest_reaction_by_r²SCAN+rVV10_at_250_C": {"equation": "Ru(tmm)(CO)₃ → C₇H₅O₃Ru* + H*, by C–H scission", "doubts": ["Its top is the highest structure on the lowest way through all that DFT's search calculated, and may be no true saddle.", "Some of these results are doubtful; see the notes after them."], "sort": "scission of one of its C–H bonds", "lengths_at_its_top_Å": {"C–H, parting": 1.57}, "bader_charge_of_the_gas's_atoms_at_its_end_e": -1.74, "reaction_energy_eV": {"r²SCAN+rVV10": -4.55, "rev-vdW-DF2": -3.88, "optB88-vdW": -3.49, "spread": "1.06 eV (23%)"}, "vibrations": "calculated", "log10_prefactor_per_second_at_250_C": 13.1, "notes_on_the_results": {"doubts": ["An approximate top stands in for its transition state, so its rate is rough."]}}, "other_reactions": [{"equation": "Ru(tmm)(CO)₃ → Ru(tmm)(CO)₂* + CO*", "doubts": ["Some of these results are doubtful; see the notes after them."], "r²SCAN+rVV10": {"reaction_energy_eV": -4.26}, "notes_on_the_results": {"doubts": ["At 250 °C its product mostly falls back.", "Its top has no imaginary vibration among the atoms that were moved, so it's very flat, or needs more of the face to move.", "Its reaction energy is that of a lower form of the product, to which no way was calculated."]}}], "notes_on_the_results": {"doubts": ["The bound molecule has a bond far longer than in the gas (Ru–C, by 61%), so it's only loosely called whole. Its binding, and the barriers that count from it, are those of a molecule that has already opened or partly come apart."]}}, "SiO₂": {"cell": "1.45 nm², 101 atoms before the gas, 1×1 k-points and 540 eV", "whole_molecule": {"held_by": "1 hydrogen bond between its O and the face's H", "shortest_distances_Å": {"its O to the face's H": 2.04}, "bader_charge_of_the_bound_molecule_e": 0.04, "binding_energy_eV": {"r²SCAN+rVV10": -0.86, "rev-vdW-DF2": -0.73, "optB88-vdW": -1.06, "HSE06-D3(BJ)": -0.93, "ωB97M-V": -0.89, "spread": "0.33 eV (38%)"}, "vibrations": "calculated", "desorption": {"log10_prefactor_per_second_at_250_C": 17.6, "log10_rate_constant_per_second": {"r²SCAN+rVV10": [8.8, 10.5, 11.6], "rev-vdW-DF2": [10.3, 11.7, 12.7], "optB88-vdW": [6.3, 8.5, 9.9], "HSE06-D3(BJ)": [7.9, 9.8, 11.0], "ωB97M-V": [8.4, 10.2]}}}, "fastest_reaction_by_r²SCAN+rVV10_at_250_C": {"equation": "O–H* + Ru(tmm)(CO)₃ → O–Ru(CO)₃(tmm·H)*", "doubts": ["Some of these results are doubtful; see the notes after them."], "sort": "addition of the face's O–H to its tmm ligand and its Ru", "lengths_at_its_top_Å": {"O–H, parting": 1.51, "H–C, forming": 1.3, "Ru–O, forming": 3.41}, "bader_charge_of_the_gas's_atoms_at_its_end_e": 0.73, "reaction_energy_eV": {"rev-vdW-DF2": -1.05, "optB88-vdW": -1.39, "HSE06-D3(BJ)": -1.19, "ωB97M-V": -1.33}, "vibrations": "calculated", "log10_prefactor_per_second_at_250_C": 12.0, "notes_on_the_results": {"doubts": ["By r²SCAN+rVV10 at 250 °C its product mostly falls back, so its rate rests on the assumed further step, and would be higher if that is quicker.", "Its reaction energy is that of a lower form of the product, to which no way was calculated."]}}, "other_reactions": [{"equation": "Ru(tmm)(CO)₃ → Ru(tmm)(CO)₂* + CO", "doubts": ["Some of these results are doubtful; see the notes after them."], "r²SCAN+rVV10": {"reaction_energy_with_the_by_product_in_the_gas_eV": 0.93}, "notes_on_the_results": {"doubts": ["Its saddle is very loose, or another motion's."]}}]}}, "inhibitor_on_the_clean_surfaces": {"Ru(0001)": {"cell": "1.01 nm², 64 atoms before the gas, 3×3 k-points and 510 eV", "whole_molecule": {"held_by": "3 bonds between its C and the face's Ru", "shortest_distances_Å": {"its C to the face's Ru": 2.14}, "its_most_stretched_bond": "C–C, by 4%", "bader_charge_of_the_bound_molecule_e": -0.39, "binding_energy_eV": {"r²SCAN+rVV10": -2.77, "rev-vdW-DF2": -2.39, "optB88-vdW": -2.13, "spread": "0.64 eV (23%)"}, "vibrations": "calculated", "desorption": {"log10_prefactor_per_second_at_250_C": 16.9, "log10_rate_constant_per_second": {"r²SCAN+rVV10": [-16.2, -9.8, -5.6], "rev-vdW-DF2": [-11.6, -6.1, -2.5], "optB88-vdW": [-8.5, -3.6, -0.4], "spread": [7.7, 6.2, 5.2]}}}, "fastest_reaction_by_r²SCAN+rVV10_at_250_C": {"equation": "C₆H₆ → C₆H₅* + H*, by C–H scission", "doubts": ["Some of these results are doubtful; see the notes after them."], "sort": "scission of one of its C–H bonds", "lengths_at_its_top_Å": {"C–H, parting": 1.64}, "bader_charge_of_the_gas's_atoms_at_its_end_e": -0.83, "reaction_energy_eV": {"r²SCAN+rVV10": -2.45, "rev-vdW-DF2": -2.05, "optB88-vdW": -1.72, "spread": "0.73 eV (30%)"}, "vibrations": "calculated", "log10_prefactor_per_second_at_250_C": 13.0, "notes_on_the_results": {"doubts": ["By r²SCAN+rVV10 at 250 °C its H could return within a second, so its rate holds only if that H is carried off."]}}}, "SiO₂": {"cell": "1.45 nm², 101 atoms before the gas, 1×1 k-points and 540 eV", "whole_molecule": {"held_by": "no bond or hydrogen bond, going by distances", "shortest_distances_Å": {"its C to the face's H": 2.33}, "bader_charge_of_the_bound_molecule_e": 0.04, "binding_energy_eV": {"r²SCAN+rVV10": -0.66, "rev-vdW-DF2": -0.61, "optB88-vdW": -0.84, "HSE06-D3(BJ)": -0.78, "ωB97M-V": -0.7, "spread": "0.23 eV (35%)"}, "vibrations": "calculated", "desorption": {"log10_prefactor_per_second_at_250_C": 15.1, "log10_rate_constant_per_second": {"r²SCAN+rVV10": [8.5, 9.8, 10.6], "rev-vdW-DF2": [9.0, 10.2, 11.0], "optB88-vdW": [6.3, 8.0, 9.1], "HSE06-D3(BJ)": [7.1, 8.6, 9.7], "ωB97M-V": [8.0, 9.4, 10.3], "spread": [2.7, 2.2, 1.9]}}}, "reactions": "None was found, of the sorts that are searched."}}, "inhibitor_layers": {"Ru(0001)": {"form": "a layer of whole C₆H₆ molecules (C₆H₆ → C₆H₆*)", "molecules_in_the_cell": 4, "molecules_per_nm2": 2.5, "height_Å": 2.7, "bonds_to_the_face": {"C–Ru": {"for_each_molecule": 6.0, "mean_Å": 2.24}}, "share_of_the_face_hidden_from_above": 0.86, "widest_opening_from_above_Å": 1.4, "widest_opening_with_one_missing_Å": 4.4, "energy_of_adding_the_first_eV": {"r²SCAN+rVV10": -2.83, "rev-vdW-DF2": -2.46, "optB88-vdW": -2.21, "spread": "0.62 eV (22%)"}}, "SiO₂": {"no_layer": "No layer was built, since by r²SCAN+rVV10 the whole molecule leaves within a second even at 100 °C, and no reaction that was found would leave a lasting product within an hour at 1 kPa and up to 400 °C."}}, "precursor_on_a_full_layer": {"Ru(0001)": {"note": "These take the layer as given, though r²SCAN+rVV10 doesn't show it to stay at 350 °C.", "cell": "1.57 nm², with 148 atoms in the slab and its layer, 2×2 k-points and a cutoff of 540 eV", "not_searched": ["No attack on the inhibitor was searched, since none of the usual sorts suits it and this precursor."], "whole_molecule": {"held_by": "no bond or hydrogen bond, going by distances", "shortest_distances_Å": {"its O to an inhibitor's H": 2.51}, "height_of_its_Ru_above_the_undisturbed_layer's_highest_heavy_atom_Å": 3.6, "bader_charge_of_the_bound_molecule_e": -0.03, "binding_energy_eV": {"r²SCAN+rVV10": -0.54, "rev-vdW-DF2": -0.43, "optB88-vdW": -0.62, "spread": "0.19 eV (35%)"}, "vibrations": "estimated", "desorption": {"log10_rate_constant_per_second": {"r²SCAN+rVV10": [12.5, "at once", "at once"], "rev-vdW-DF2": ["at once", "at once", "at once"], "optB88-vdW": [11.6, 12.7, "at once"]}}}}}, "precursor_on_a_layer_with_one_molecule_missing": {"Ru(0001)": {"note": "These take the layer as given, though r²SCAN+rVV10 doesn't show it to stay at 350 °C.", "cell": "1.57 nm², with 136 atoms in the slab and its layer, 2×2 k-points and a cutoff of 540 eV", "not_searched": ["No further reaction was searched, since in the learned potential the precursor reacts freely with the face itself."], "whole_molecule": {"held_by": "bonding of its C to the face's Ru, bonding of its Ru to the face's Ru and bonding of its O to the face's Ru", "shortest_distances_Å": {"its C to the face's Ru": 1.94}, "height_of_its_Ru_above_the_undisturbed_layer's_highest_heavy_atom_Å": 0.1, "bader_charge_of_the_bound_molecule_e": -1.48, "binding_energy_eV": {"r²SCAN+rVV10": -4.01, "rev-vdW-DF2": -3.5, "optB88-vdW": -3.44, "spread": "0.57 eV (14%)"}, "vibrations": "estimated", "desorption": {"log10_prefactor_per_second_at_250_C": 20.1, "log10_rate_constant_per_second": {"r²SCAN+rVV10": [-27.3, -18.2, -12.1], "rev-vdW-DF2": [-21.2, -13.3, -7.9], "optB88-vdW": [-20.6, -12.8, -7.5], "spread": [6.7, 5.4, 4.6]}}}, "fastest_reaction_by_r²SCAN+rVV10_at_250_C": {"equation": "Ru(tmm)(CO)₃ → Ru(tmm)(CO)₂* + CO*", "doubts": ["Some of these results are doubtful; see the notes after them."], "sort": "scission of its Ru–CO bond", "lengths_at_its_top_Å": {"Ru–C, parting": 2.68}, "reaction_energy_eV": {"r²SCAN+rVV10": -4.35, "rev-vdW-DF2": -3.85, "optB88-vdW": -3.74, "spread": "0.61 eV (14%)"}, "vibrations": "estimated", "log10_prefactor_per_second_at_250_C": 12.9, "notes_on_the_results": {"doubts": ["By r²SCAN+rVV10 at 250 °C its product mostly falls back, so its rate rests on the assumed further step, and would be higher if that is quicker, as when its parts move apart on the metal or one of them desorbs."]}}}}, "comparison": {"about": "These are calculated steps on ideal slabs, and no forecast of whether or where a film grows, even where the methods agree. A rule that we built on such steps called 22 of 50 published cases of selective deposition rightly (44%), where always saying “no selectivity” gets 25. What follows comes from the same states as the rates above. The precursor's uptake is how often an empty site gains it for at least a second. Where the bound molecule stays that long, every collision is assumed to count, less any that a calculated saddle before that state turns back. Otherwise it's the collisions times the chance of its likeliest reaction that leaves its central atom there. It has a range where a product can fall back or carry that atom off, or where the whole molecule, if it ignored its neighbours, would fill most sites but leaves within a second, as the further step that uses that state up takes a second or no time. Where r²SCAN+rVV10 has a by-product leave within that second, its calculated exit is the further step, and gives no range. By our own criterion the inhibitor stays where a lone molecule takes the layer's form within 100 s at 100 Pa, and then can't return to the gas within a second. A form that loses an H to a metal, or an acidic one to a bare metallic nitride's N or a metal's adsorbed O (whose hop to the metal is assumed), stays instead unless it's over 0.2 eV uphill in free energy, with that H adsorbed or gone as H₂ at 0.1 Pa, and always where we lack the H's energy. The layer is then taken to be complete, unless heat removes one of its molecules, or takes one over the top of a scission on a metal (other than a β hydrogen's), within a second, which may only thin it, and the precursor then has no rate. Nor has it where a form that wouldn't last crosses such a top, or loses one of two fragments other than H, sooner than it returns to the gas. Otherwise, where no form stays the surface is taken to be clean, though a few molecules may still break there, and where only another form does, whose layer wasn't calculated, the precursor has no rate. A layer is full by our own cut-off on what a further molecule gains, and a missing molecule's site is as it was before the inhibitor came. Further bonds, cross-links and reactions of a molecule's leftover ligands are left out, and only a few sorts of loss were searched. A form that has given off a by-product is assumed not to return, though on a hydroxylated oxide it might, by taking a neighbouring OH's proton.", "the_inhibitor's_fate": {"Ru(0001)": {"r²SCAN+rVV10": ["stays", "stays", "is thinned by heat"], "rev-vdW-DF2": ["stays", "is thinned by heat", "is thinned by heat"], "optB88-vdW": ["stays", "is thinned by heat", "is thinned by heat"]}, "SiO₂": {"r²SCAN+rVV10": ["doesn't stay", "doesn't stay", "doesn't stay"], "rev-vdW-DF2": ["doesn't stay", "doesn't stay", "doesn't stay"], "optB88-vdW": ["doesn't stay", "doesn't stay", "doesn't stay"], "HSE06-D3(BJ)": ["doesn't stay", "doesn't stay", "doesn't stay"], "ωB97M-V": ["doesn't stay", "doesn't stay", "doesn't stay"]}}, "log10_of_the_precursor's_uptake_on_Ru(0001)_over_that_on_SiO₂": {"without the inhibitor": {"r²SCAN+rVV10": [7.6, "7.0 to 9.6"], "rev-vdW-DF2": [8.5, "7.9 to 9.6", "7.5 to 11.0"], "optB88-vdW": [4.5, "4.7 to 6.4", "4.8 to 8.3"]}}, "at_250_C": {"the inhibitor": "By r²SCAN+rVV10, on Ru(0001) the inhibitor stays, and on SiO₂ it doesn't stay. On Ru(0001) the full layer's last molecule desorbs in about 10^0 s. On Ru(0001) no rate is given for the layer's loss by H₂. By rev-vdW-DF2 and optB88-vdW, on Ru(0001) it is thinned by heat. The film's own surface is like Ru(0001), so in this model further doses of the inhibitor would fare on the film as they do there.", "without the inhibitor": "By r²SCAN+rVV10, on Ru(0001) the precursor binds by 4.2 eV and stays, and is assumed to be taken up at every collision, which is an upper limit, as any barrier on its way in is left out. On Ru(0001) its bound state already has a bond far longer than in the gas, and so is partly reacted. On SiO₂ the precursor is taken up by reacting (O–H* + Ru(tmm)(CO)₃ → O–Ru(CO)₃(tmm·H)*), at about 10^-4 s⁻¹. Its calculated uptake is at least tenfold faster on Ru(0001) by all 3 methods."}}, "run_times": {"about": "Measured hours of all the calculations that this pair draws on, most of which other records share. A card is a GPU.", "programs": ["dft", "dft", "PET-MAD-S 1.6.0", "simple-dftd3 1.7"], "r²SCAN+rVV10": {"core_hours": 701.12}, "rev-vdW-DF2": {"core_hours": 110.14}, "optB88-vdW": {"core_hours": 108.68}, "HSE06-D3(BJ)": {"core_hours": 1.33, "card_hours": 0.05}, "ωB97M-V": {"core_hours": 4.81, "card_hours": 0.12}, "searches, and other runs": {"core_hours": 249.23, "card_hours": 0.16}}}